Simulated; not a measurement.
{"material": "amorphous Ti₃₅Si₃₃Nb₃₂ oxide", "nominal_atomic_percent": {"Nb": 10.13, "O": 68.35, "Si": 10.44, "Ti": 11.08}, "how_its_cells_were_made": "The learned potential PET-MAD-S 1.6 cooled 6 melts of about 99 atoms (starting temperature 3900 to 4300 K) at 86 to 94 K/ps, with its pressure corrected to DFT's, to 45% of their starting temperature, and then to 300 K in a few ps. VASP, in r²SCAN+rVV10 without spin, then relaxed each glass's atoms and volume at 0 K. Springs kept the hot anions from pairing. So fast a quench leaves more disorder than a real glass has, and the composition may really crystallise or unmix.", "cell": "Number 6 of 6. One cell's values scatter about the glass's.", "atoms_in_the_cell": {"Nb": 10, "O": 67, "Si": 10, "Ti": 11}, "structure": {"method": "A learned potential's quench, last relaxed in r²SCAN+rVV10 by our DFT code.", "cubic_cell_side_angstrom": 11.081, "positions_angstrom": {"Nb": [[10.82, 10.58, 6.64], [1.1, 2.03, 0.83], [3.59, 6.22, 9.27], [5.23, 2.32, 5.62], [0.86, 1.62, 3.86], [0.8, 9.02, 3.43], [10.17, 8.59, 10.96], [5.06, 10.08, 6.46], [6.21, 7.91, 1.12], [3.09, 4.11, 3.56]], "O": [[7.74, 9.06, 0.91], [1.24, 2.57, 8.22], [10.53, 2.52, 5.13], [10.31, 6.48, 0.33], [7.49, 5.62, 3.53], [6.69, 9.73, 5.65], [6.52, 2.98, 0.96], [5.87, 6.77, 5.23], [2.08, 8.46, 4.56], [2.6, 7.1, 8.03], [8.45, 1.54, 9.72], [10.85, 1.71, 10.56], [0.63, 6.86, 5.92], [1.96, 0.55, 0.73], [7.26, 7.54, 7.68], [2.12, 3.16, 10.69], [8.19, 3.22, 4.3], [4.56, 8.54, 0.82], [0.24, 4.53, 6.82], [6.5, 6.1, 0.8], [9.76, 6.57, 7.64], [8.29, 7.85, 4.67], [6.24, 7.88, 2.96], [5.37, 7.07, 9.5], [8.74, 3.0, 7.33], [4.73, 4.56, 10.35], [0.8, 8.57, 10.5], [4.32, 0.5, 5.73], [9.32, 5.41, 5.43], [8.15, 10.25, 3.35], [9.77, 10.35, 10.31], [1.95, 8.96, 1.83], [4.26, 4.65, 2.16], [3.7, 5.23, 5.06], [6.02, 4.15, 5.72], [1.66, 5.22, 3.04], [3.21, 9.79, 10.04], [4.43, 2.79, 7.27], [10.07, 9.56, 1.66], [10.54, 9.54, 4.8], [10.41, 0.5, 8.19], [6.87, 1.51, 5.8], [3.83, 1.53, 9.58], [9.16, 4.25, 10.16], [6.36, 2.66, 9.39], [5.01, 5.88, 7.42], [1.32, 10.97, 3.51], [8.26, 0.59, 1.17], [2.13, 2.58, 2.62], [5.37, 10.49, 8.27], [0.52, 4.93, 9.49], [0.12, 4.26, 0.87], [3.86, 8.72, 6.41], [2.82, 6.8, 10.82], [10.84, 1.76, 2.4], [9.89, 4.77, 3.01], [0.88, 0.78, 5.94], [9.17, 0.32, 5.75], [7.16, 5.1, 8.63], [5.86, 0.21, 11.02], [9.22, 9.16, 7.05], [2.97, 4.45, 8.67], [4.48, 2.72, 3.98], [1.05, 9.3, 7.18], [11.05, 7.4, 2.84], [9.01, 8.03, 9.56], [2.0, 3.02, 5.07]], "Si": [[10.53, 5.87, 6.41], [7.01, 7.04, 4.14], [8.84, 7.87, 7.94], [9.89, 0.75, 9.71], [10.49, 4.99, 10.69], [1.6, 3.73, 9.28], [8.57, 10.22, 1.81], [5.12, 5.47, 5.81], [8.72, 4.72, 4.1], [6.31, 6.42, 8.32]], "Ti": [[7.12, 1.48, 0.06], [0.8, 2.88, 6.45], [8.66, 2.14, 5.71], [4.52, 10.97, 9.81], [0.08, 5.67, 2.2], [8.45, 9.64, 5.04], [2.0, 7.99, 6.42], [4.57, 3.05, 9.05], [2.61, 8.64, 0.24], [8.03, 3.5, 8.92], [5.55, 4.5, 0.88]]}}, "density": {"method": "The volume that VASP's r²SCAN+rVV10 gave after the learned potential's quench.", "known_error": "It was 4% from the measured density (root mean square) in 45 oxide glasses and dense films.", "g_per_cm3": 3.43}, "thermal_conductivity": {"method": "Calculated by the harmonic theory of Allen and Feldman, in r²SCAN+rVV10 without spin, by our plane-wave PAW DFT code. That relaxed the cell's atoms again at its volume, to 0.003 eV/Å, and found its force constants by perturbation theory, at 500 eV and Γ. They were interpolated to 4×4×4 wavevectors, with the long-ranged forces of the Born charges. A mode's diffusivity sums its couplings to the others by the heat flux, and we gave that sum's delta function a Gaussian's standard deviation of 1.2 meV, which is four spacings of the lower half of the modes. The modes have Bose–Einstein statistics, and the structure is frozen at every temperature. Anharmonicity, the long free paths of sound waves, any electrons' heat and a film's interfaces are left out.", "known_error": "It usually reads low, and it failed its check on films. For about 55 bulk oxide glasses at room temperature, it gave a median 0.8 of the measured value, and 0.65 to 1.1 for eight in ten. About a quarter of those were measured as diffusivities, which we multiplied by our own heat capacities. For 19 oxide and nitride films the median was 0.8 too, but that range was 0.5 to 1.6, and it predicted the changes between one laboratory's films no better than assuming none. In–Zn and In–Ga–Zn oxides read 0.45 to 0.75, and no oxide of Hf or Zr could be checked. Other temperatures are nearly unchecked, and the cold values can be much lower still, as Si₃N₄'s was at 100 K.", "at_300_k_w_per_m_k": 0.824, "along_x_y_and_z_at_300_k_w_per_m_k": [0.794, 0.784, 0.894], "by_temperature_w_per_m_k": {"100 K": 0.424, "150 K": 0.581, "200 K": 0.689, "250 K": 0.766, "300 K": 0.824, "400 K": 0.903, "500 K": 0.951, "600 K": 0.982}}, "dielectric_response": {"method": "Perturbation theory in r²SCAN+rVV10 by our DFT code, on a shifted 2×2×2 mesh, with the ions' part from the harmonic modes at Γ. One soft mode can dominate that part in a cell.", "known_error": "These weren't themselves checked against measurements. In 356 oxide cells both constants were a median 2% above those of a method in VASP, whose static constant erred by about 25% against measured oxides. That one was 1.6 to 1.8 times too high for five of nine films with much La or Zr, and only 0.4 to 0.6 of the four highest measured constants, those of Nb₂O₅, SrTa₂O₆, LaLuO₃ and a bismuth borate.", "electronic_dielectric_constant": 3.84, "static_dielectric_constant": 13.9, "mean_born_charges_e": {"Nb": 5.81, "O": -2.29, "Si": 3.92, "Ti": 5.08}}, "run_times": ["r²SCAN+rVV10 relaxation, perturbation theory with a field and Allen–Feldman sums in our DFT code (98 atoms): 445 s on 16 vCPUs (AMD EPYC)."]}